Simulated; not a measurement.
{"formula": "Sr2NiPoO6", "space_group": "C2/m", "property": "orbital make-up of the electronic states", "method": {"name": "r²SCAN+U (U = 2.4 eV on Ni), with Löwdin's projections of the states", "program": "our DFT code", "known_error": "In our tests on eleven compounds of Cr to Ni, VASP's U, which acts on other orbitals than our DFT code's, gave the d states 1 to 9 points more of the valence edge, in one made the lowest empty state another band's, and moved the d states' centre up by up to 0.4 eV and the anion's p down by up to 0.6 in the five where those were compared, while another choice of orbitals often changes a share by 10 to 60% of itself."}, "notes": ["Our DFT code projects the states on free atoms' orbitals, made orthogonal by Löwdin's method, and our own script averages over energy, so counts and shares are approximate.", "A shell's centre is the mean energy of the middle 80% of its filled states, over all its element's atoms, and its marks are the means around their 10% and 90% points. Its count includes its share of the bonds, so a formally empty shell has one too.", "What a shell has below the lowest energy that is counted, as in the 2s bands of N, O and F, is left out, so its count can be short.", "Energies are from the valence-band top, and states are counted down to −12 eV. A shell may have gaps between its marks, so its centre is a mean and needn't be a level. Weight in a distant band can pull a mark far out, and the centre too.", "The U lowers the filled states of the shell that it acts on and raises the empty ones, so these figures depend on its size.", "The shares of the highest filled and the lowest empty state are means over any states that are degenerate with them. Those within 0.3 eV can differ, since a flatter band nearby can outweigh that state.", "The empty d shell of Sr is projected on for the shares, and not for the counts.", "The d shell of Sr is wide enough to take in part of the neighbours' states, so its weight in the filled states can be too high.", "These states are calculated without spin–orbit coupling, which would split Po 6p.", "The remaining notes are on the crystal's structure and ground state.", "Nearly all the compounds of Po from which the hull is built are copies of like elements' compounds, so a missing competing phase is likelier than usual.", "In our tests on oxides of divalent Mn or Ni, the gap in r²SCAN with a U was mostly too narrow, by up to 1.8 eV.", "r²SCAN+U can choose the wrong magnetic order, or give one to a crystal that really has none."], "caution": "Some of these results are doubtful; see the notes after them.", "values": {"filled_shells": {"Ni 3d": {"electrons_per_atom": 8.2, "centre_eV": -2.77, "lower_mark_eV": -4.9, "upper_mark_eV": -0.8}, "Po 6p": {"electrons_per_atom": 1.3, "centre_eV": -5.12, "lower_mark_eV": -6.0, "upper_mark_eV": -2.5}, "O 2p": {"electrons_per_atom": 5.1, "centre_eV": -2.24, "lower_mark_eV": -5.2, "upper_mark_eV": -0.8}}, "shares_within_0.3_eV_of_the_valence_band_top_percent": {"O 2p": 72, "Ni 3d": 23, "Sr 4d": 1, "the rest": 3}, "shares_within_0.3_eV_of_the_conduction_band_bottom_percent": {"O 2p": 57, "Sr 4d": 1, "the rest": 41}, "shares_of_the_highest_filled_state_percent": {"O 2p": 72, "Ni 3d": 24, "the rest": 3}, "shares_of_the_lowest_empty_state_percent": {"O 2p": 56, "Sr 4d": 1, "the rest": 43}}, "structure": {"cell": {"a": 9.896, "b": 5.69, "c": 5.775, "beta": 125.68}, "sites": [["Sr", "4i", 0.2513, 0, 0.7581], ["Ni", "2a", 0, 0, 0], ["Po", "2d", 0, 0.5, 0.5], ["O", "4i", 0.2513, 0, 0.3251], ["O", "8j", 0.0405, 0.2499, 0.788]], "relaxed_in": "r²SCAN+U (U = 2.4 eV on Ni)", "starting_structure": "a calculated one, made by putting other elements into a structure from the Materials Project or the Crystallography Open Database, with its cell estimated from like compounds, by learned potentials and a fit to DFT's volumes"}, "ground_state": {"method": "r²SCAN+U", "program": "our DFT code", "energy_above_hull_meV_per_atom": 0, "magnetic_order": "antiferromagnetic"}, "notes_on_the_results": {"notes": ["The rest of the states lies in shells that aren't named, such as most elements' outer s, or in no orbital, as between the atoms. At the conduction-band bottom it is so large that the named shells are a poor description. Most metals' empty p shells aren't projected on, so their neighbours' counts and shares take in part of that weight.", "The remaining notes are on the crystal's structure and ground state.", "In its magnetic order, a distortion shifts atoms by up to 0.03 Å, which is averaged out in the structure that is given."]}, "run_times": {"this_property": ["Our DFT code, r²SCAN+U single point with density of states, 2 runs (20 atoms, 100 k-points, 700-point k-mesh for the density of states, spin-polarised): 4.6 to 5.2 min each on 16 vCPUs (Intel Xeon).", "Of these, the runs added for the analysis of the shells (methods run: r²SCAN+U) used 74 vCPU-minutes.", "Of these, the runs added for the analysis of the band edges (methods run: r²SCAN+U) used 84 vCPU-minutes.", "A calculation may also rest on runs that weren't added for it."]}}